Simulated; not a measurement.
{"film": "amorphous In–Zn oxide (In:Zn = 1:2)", "defect": "one added Cl", "series": "Added Cl atoms in amorphous In–Zn oxide (In:Zn = 1:2), from site to site", "method": "Plane-wave PAW DFT in our DFT code, at the one k-point (¼, ¼, ¼) and at the film's own fixed lattice. r²SCAN found the structures, with the middle of a smooth cutoff at 330 eV in the searches and then at 540 eV. HSE06, DD-PBE0 and HISS are single points at those structures, at 510 eV. DD-PBE0 has 1/ε∞ = 0.249 of exact exchange, by the film's calculated ε∞, and HISS is a double range-separated hybrid. An even number of electrons was relaxed without spin, and then tested for a lower magnetic state in r²SCAN, but not in the hybrids. \"HSE06, relaxed\" is no single point, but has each structure converged again in HSE06. At each charge DFT relaxed starting structures about the site. Where a first round of those gave a form of the wanted sort, with an even number of electrons, a learned potential proposed more. The lowest form of that sort was taken, which needn't be the lowest in the cell. Where hops were searched, it then settled, step by step, into any lower minimum that it reaches with its charge kept, either over less than 0.2 eV or, if that minimum is no hop away, by a way no higher than its lowest hop. The film wasn't annealed about it. Only the ion Cl⁻ was searched, between the film's atoms or in the place of an O that it pushes out. The first starts lay within about 3.5 Å of the chosen O, and were followed wherever they relaxed to. A formation energy has the Fermi level at the same method's conduction edge, counts Cl from ½Cl₂ at rest, and has Kumagai and Oba's correction for a charge's images. The edges are from a 2×2×2 mesh through Γ. Electrons that spread over more than a quarter of the atoms are the band's, and give no value. Atoms' charges and spins, lengths and harmonic wavenumbers are r²SCAN's, the last with all but the defect's own atoms held. A free energy adds the ideal gases, those atoms' modes and an O₂'s spin states, less the chosen O's three modes for each O of the film that those atoms include or replace, and no other change in the film's vibrations or edges. To see whether the glass itself had relaxed, each of r²SCAN's forms was undone and relaxed, which can miss a gain. A form one hop away wasn't, and may include one. It's the end of a hop that was recorded, and others may end lower. In, Ga and Zn count as bonded to O, F or N within 2.65, 2.35 and 2.5 Å, and to Cl within 0.35 more. Two anions are bonded within 2.1 Å, or 2.3 with Cl. A metal's count of O leaves out an added O₂. Its bond to O is broken or made if it passes that length by 0.15 Å on both sides. Coordinates are in Å from the middle of the defect's anions, or from the O that has most of a lone hole, as are a form's distances to the chosen site and to other forms. The film's change leaves out any atom that is added or taken out, with its bonds.", "film's_making": "The film is modelled by 7 cubic, periodic and stoichiometric cells of 156 atoms, with no surface and no hydrogen of their own. A learned potential cooled each from a melt, at 10 K/ps from 1,900 to 700 K, at no pressure. 1 more of this film's cells was dropped for beginning to crystallise. r²SCAN relaxed the cells to zero pressure, though a cube keeps a shear stress of about 1 GPa, and aged them: it put a vacancy (neutral, and +2) or a proton at each O, or a hydride beside each metal atom, relaxed, undid that and relaxed again, and kept any form that was over 0.04 eV lower with no O–O or metal–metal bond. A wider search can still find lower ones. A sputtered or ALD film isn't made so, and its structure may differ.", "known_errors": "At 30 sites of ten such defects in three compositions, r²SCAN's search was repeated with up to twice the starts and other random shakes. Of their 55 forms, 51 kept their energy within 0.05 eV. The other four differed by 0.3 to 0.5 eV (20 to 35% of r²SCAN's mean gap), two each way, so a search can miss a lower form. In cells four times as large, relaxed again in r²SCAN at the lower cutoff and with no new search, 55 formation energies moved by 0.13 eV, and 39 levels by 0.12 (root mean squares; both about 9% of that gap). Those of charged added O, of two holes and of two trapped electrons moved by up to 0.5. At the same structures, 16 r²SCAN levels differed in VASP by 0.04 eV, and 47 formation energies by 0.08 (root mean squares; 3 and 6% of that gap).", "lab_check": "No energy or level of this defect in an amorphous film was compared with a measurement, so those and their trends with composition are unchecked. In crystals, the enthalpies of making ZnCl₂, GaCl₃ and InCl₃ from their metals' oxides and Cl₂, with O₂ given off, were compared with measured ones, at 298 K and with r²SCAN's harmonic modes. HSE06's were 0.06 eV off for each Cl (a root mean square; 25% of these small enthalpies), within our bar of 0.2 eV, r²SCAN's 28%, DD-PBE0's 24% and HISS's 9%. HSE06's changes between metals were off by 12% of the measured changes, within our bar of 50%. None has dispersion, which would lower these open crystals, so errors may cancel there. HSE06's gap of amorphous InGaZnO₄ is 21% under measured ones, and DD-PBE0's and HISS's are 8 to 9% over.", "cell": {"atoms": "In24 Zn48 O84", "side_Å": 12.48, "film's_density_g/cm³": 6.17}, "site": "cell 4, site 146, an O that was chosen at random, apart from its cell's others", "cell's_gap_eV": {"r²SCAN": 0.91, "HSE06": 2.02, "DD-PBE0": 2.7, "HISS": 2.91, "HSE06, relaxed": 2.09}, "calculated_static_permittivity_in_the_correction": 14.1, "charges": [{"charge": "−1", "starting_structures": "45", "it_is": "a chloride ion", "its_anions": [{"atom": "Cl", "its_metals_(and_how_many_O_each_has)": "Zn at 2.60 Å (4 O), In at 2.64 Å (4 O), Zn at 2.69 Å (4 O), Zn at 2.77 Å (4 O)", "Bader_charge_e": -0.68}], "from_the_chosen_site_Å": 2.25, "film's_change": {"furthest_move": "O by 1.30 Å", "move_over_0.5_Å": "2 O and 1 Zn", "bonds_broken": "1 In–O", "bonds_made": "1 In–O and 1 Zn–O"}, "atoms_within_3.5_Å_xyz": "Cl 0.00 0.00 0.00; Zn -2.06 -1.25 0.97; In 0.10 0.44 -2.61; Zn -0.53 1.81 1.93; Zn 2.53 0.71 -0.87; O -1.62 0.14 2.32; O 1.88 -0.59 -2.20; O -1.06 2.07 -1.90; Zn -2.65 1.06 -0.99; O -2.87 -0.99 -0.74; In 1.73 -2.40 -1.17; O 1.99 2.48 -0.18; O 1.81 -2.48 0.97; Zn 0.19 3.13 -0.79; O 3.24 0.12 0.84; O -0.17 -2.77 -2.12; O 1.28 1.79 2.71", "its_own_atoms'_wavenumbers_cm⁻¹": [244, 165, 137], "formation_energy_eV": {"r²SCAN": -0.79, "HSE06": -0.57, "DD-PBE0": -0.89, "HISS": -1.05, "HSE06, relaxed": -0.58}, "of_which_the_images'_correction_in_r²SCAN_eV": 0.11, "to_add_for_a_free_energy_eV": {"against": "1 bar of Cl₂", "100 °C": 0.33}}], "note_on_the_runs": "A run of rough relaxations has up to four, with the time of all and the steps of the longest.", "run_times": ["rough r²SCAN relaxations of a search, in our DFT code, 13 runs (156 to 157 atoms): 128 to 1,457 s each on 4 vCPUs (AMD EPYC, Intel Xeon).", "relaxations with a learned potential, and not DFT (157 atoms): 6 s on one shared H100.", "r²SCAN relaxation and single point, in our DFT code (157 atoms): 192 s on 8 vCPUs (AMD EPYC).", "single points in HSE06, DD-PBE0, HISS, with the search for lower states, in our DFT code (157 atoms): 41 s on one H100.", "HSE06 relaxation and single point, in our DFT code (157 atoms): 22 s on one H100.", "r²SCAN force constants by finite differences, in our DFT code, 2 runs (156 to 157 atoms): 181 to 474 s each on 8 vCPUs (AMD EPYC, Intel Xeon).", "the molecule Cl₂ in each method, with its modes, in our DFT code (2 atoms): 147 s on 8 vCPUs (AMD EPYC).", "rough r²SCAN relaxations of a search, in our DFT code (156 atoms): 7 s on one H200.", "r²SCAN relaxation and single point, in our DFT code (156 atoms): 18 s on one H200.", "single points in HSE06, DD-PBE0, HISS, with the search for lower states, in our DFT code (156 atoms): 35 s on one H200.", "HSE06 relaxation and single point, in our DFT code (156 atoms): 27 s on one H200.", "single points in r²SCAN, HSE06, DD-PBE0, HISS, with the search for lower states, in our DFT code (156 atoms): 111 s on one H200.", "single points in HSE06, with the search for lower states, in our DFT code (156 atoms): 34 s on one H200."]}